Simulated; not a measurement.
{"formula": "Hf2Se3", "space_group": "P2_1/m", "property": "band gap", "method": {"name": "HSE06, without phonons or spin–orbit coupling, but for the values that name the coupling", "program": "dft", "known_error": "In our tests HSE06 closed several narrow gaps, of up to 0.3 eV, and an optical one of 0.75 eV. A zero can also be false where the real crystal has a lower symmetry."}, "notes": ["The calculation keeps the crystal's symmetry, so it could miss a gap that needs orbitals or charges to order, or atoms to pair."], "caution": "The crystal's structure or ground state is in some doubt; see the notes after the results.", "structure": {"cell": {"a": 6.727, "b": 3.768, "c": 9.439, "beta": 103.69}, "sites": [["Hf", "2e", 0.1392, 0.25, 0.1564], ["Hf", "2e", 0.2828, 0.25, 0.5003], ["Se", "2e", 0.5266, 0.25, 0.3164], ["Se", "2e", 0.7517, 0.25, 0.0056], ["Se", "2e", 0.9707, 0.25, 0.6597]], "relaxed_in": "r²SCAN", "starting_structure": "a calculated one from the Alexandria database"}, "values": {"band_gap_eV": 0.0, "band_gap_with_spin_orbit_eV": 0.0}, "ground_state": {"method": "r²SCAN", "program": "dft", "energy_above_hull_meV_per_atom": 36, "band_gap_eV": 0.0, "band_gap_with_spin_orbit_eV": 0.0, "magnetic_order": "none"}, "notes_on_the_results": {"notes": ["The bands touch, cross or nearly do, so any gap is under 0.05 eV.", "The band edges aren't followed once the gap has closed, so how far the bands overlap or have crossed is unknown.", "When HSE06 is made self-consistent with spin–orbit coupling, any gap is still under 0.05 eV.", "The remaining notes are on the crystal's structure and ground state.", "Another structure of this formula, one from the Materials Project in space group Cc, lies 18 meV per atom below the crystal.", "The ground state's bands, in r²SCAN, touch or overlap only slightly, and that functional can close a real gap."]}, "run_times": {"this_property": ["HSE06 single point with band energies (10 atoms, 72 k-points, bands at 11 k-points): 50 s on 16 vCPUs (AMD EPYC).", "HSE06+SOC single point with band energies (10 atoms, 72 k-points, bands at 3 k-points): 3.9 min on 32 vCPUs (AMD EPYC).", "Together these used 2.3 vCPU-hours."]}}